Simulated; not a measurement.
{"formula": "WRh4Ir2", "space_group": "C2/m", "property": "relaxed structure and formation energy", "method": {"name": "r²SCAN", "program": "dft", "known_error": "On alloys and other crystals with few anions or none in our tests, it missed measured formation enthalpies by 0.05 eV per atom and volumes by 1.5% on average. Its competing phases and elements may have used any of our builds. Put on one zero, their energies agreed within 0.13 meV per atom in nine of ten, but about one magnetic run in fifty ended in another state."}, "notes": ["A learned potential took the relaxation's first steps, and DFT finished it. No distortion of lower symmetry was looked for, except any that an order of spins or orbitals brings, so the crystal may be unstable against one.", "The values with spin–orbit coupling rest on a further run, with no atom moved. All the others leave it out.", "The hull is built from a list of measured and predicted phases of these elements, in the same method. Most of those were relaxed by a learned potential and then loosely by DFT, which in a few left the potential's cell as it was.", "In our tests the cohesive energies of 22 transition metals missed by 0.4 eV per atom on average, and a compound carries its elements' errors in proportion.", "The states at the Fermi level are averaged over about 0.1 eV.", "A label such as Rh1 counts that element's sites, in the structure's order.", "The formation energy is relative to bcc W, fcc Rh and fcc Ir.", "Our list of phases has no other structure of this formula, so none was compared."], "structure": {"cell": {"a": 8.557, "b": 3.844, "c": 6.076, "beta": 98.35}, "sites": [["W", "2a", 0, 0, 0], ["Rh", "4i", 0.1441, 0, 0.4217], ["Rh", "4i", 0.4326, 0, 0.283], ["Ir", "4i", 0.2875, 0, 0.8589]], "relaxed_in": "r²SCAN", "before_relaxation": {"source": "a calculated one from the Alexandria database", "space_group": "C2/m", "cell": {"a": 8.641, "b": 3.879, "c": 6.129, "beta": 98.26}, "sites": [["W", "2a", 0, 0, 0], ["Rh", "4i", 0.1438, 0, 0.4211], ["Rh", "4i", 0.4324, 0, 0.2823], ["Ir", "4i", 0.2872, 0, 0.8597]]}}, "values": {"formation_energy_eV_per_atom": -0.169, "energy_above_hull_meV_per_atom": 36, "cohesive_energy_eV_per_atom": 6.45, "band_gap_eV": 0.0, "states_at_fermi_level_per_eV_per_atom": 0.89, "unenhanced_sommerfeld_coefficient_mJ_per_K2_per_mol_of_atoms": 2.09, "density_g_per_cm3": 16.46, "volume_Å3_per_atom": 14.12, "magnetic_order": "none", "formation_energy_with_spin_orbit_eV_per_atom": -0.17, "band_gap_with_spin_orbit_eV": 0.0, "states_at_fermi_level_with_spin_orbit_per_eV_per_atom": 0.89, "dimensions_of_bonding": 3, "is_polar": false, "nearest_neighbours_Å": {"Rh–Ir": 2.66, "W–Rh": 2.68}, "neighbours": {"W": "6 Rh (2 at 2.68 and 4 at 2.70 Å) and 6 Ir (4 at 2.70 and 2 at 2.72 Å) [cuboctahedron]", "Rh1": "1 W at 2.68 Å, 3 Ir (2 at 2.69 and 1 at 2.76 Å) and 8 Rh (2 at 2.69, 3 at 2.72 and 3 at 2.77 Å) [cuboctahedron]", "Rh2": "4 Ir (1 at 2.66, 1 at 2.69 and 2 at 2.74 Å), 6 Rh (2 at 2.69, 2 at 2.72 and 2 at 2.77 Å) and 2 W at 2.70 Å [cuboctahedron]", "Ir": "7 Rh at 2.66 to 2.76 Å, 3 W (2 at 2.70 and 1 at 2.72 Å) and 2 Ir at 2.71 Å [cuboctahedron]"}, "shortest_distances_of_other_pairs_Å": {"W–W": 3.84}, "lowest_mixture_of_other_formulas": [{"formula": "WRh8", "space_group": "I4/mmm", "share_of_atoms": 0.551, "formation_energy_eV_per_atom": -0.15, "structure_is_from": "Alexandria"}, {"formula": "WIr3", "space_group": "P6_3/mmc", "share_of_atoms": 0.327, "formation_energy_eV_per_atom": -0.367, "structure_is_from": "the Materials Project"}, {"formula": "Rh2Ir", "space_group": "Immm", "share_of_atoms": 0.122, "formation_energy_eV_per_atom": -0.025, "structure_is_from": "Alexandria"}], "energy_above_that_mixture_meV_per_atom": 36}, "notes_on_the_results": {"notes": ["No lower state came from starting with parallel or opposed spins."]}, "run_times": {"relaxation_and_ground_state": ["The learned potential PET-MAD, first guess at the structure, which DFT may not use (7 atoms): 13 s on 4 vCPUs (AMD EPYC).", "r²SCAN single point, 16 runs (7 atoms): from 9 s (100 k-points, spin-polarised) to 30 s (360 k-points, spin-polarised, light settings) on 4 vCPUs (AMD EPYC), summing to 4.8 min.", "r²SCAN single point, 4 runs: from 10 s (14 atoms, 192 k-points, spin-polarised, light settings) to 16 s (14 atoms, 180 k-points, spin-polarised, light settings) on 16 vCPUs (AMD EPYC), summing to 53 s.", "r²SCAN relaxation (7 atoms, 400 k-points, 6 steps): 11 s on 16 vCPUs (AMD EPYC).", "r²SCAN single point with band energies (7 atoms, 480 k-points, bands at 593 k-points): 11 s on 16 vCPUs (AMD EPYC).", "r²SCAN single point with density of states (7 atoms, 240 k-points, 1,920-point k-mesh for the density of states): 11 s on 16 vCPUs (AMD EPYC).", "r²SCAN+SOC single point with density of states (7 atoms, 240 k-points, 1,920-point k-mesh for the density of states): 31 s on 16 vCPUs (AMD EPYC).", "Together these used 51 vCPU-minutes."]}}